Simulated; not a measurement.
{"formula": "C18H10FeN6Ni", "space_group": "Pnnm", "property": "band gap", "method": {"name": "HSE06, without phonons or spin–orbit coupling, but for the values that name the coupling", "program": "dft", "known_error": "In our tests on eight compounds of Cr, Fe, Co or Ni without moments, HSE06's gap was always wider than the measured one, by 0.5 to 2.3 eV, about as much as it lay above plain r²SCAN's."}, "notes": ["If this gap lies between the filled and the empty d levels of Fe, HSE06 may overstate it, since in pyrite it sets such levels over 1 eV farther apart than GW does (Zhang and Jiang, 2021, Front. Chem. 9, 747972).", "Coordinates of k are in the reciprocal axes of the conventional cell."], "structure": {"cell": {"a": 6.807, "b": 16.982, "c": 6.903}, "sites": [["Fe", "2a", 0, 0, 0], ["Ni", "2c", 0, 0.5, 0], ["C", "4g", 0.0374, 0.249, 0], ["C", "4g", 0.0763, 0.1681, 0], ["C", "4g", 0.1592, 0.7266, 0], ["C", "4g", 0.1938, 0.3041, 0], ["C", "4g", 0.2537, 0.8622, 0], ["C", "4g", 0.3046, 0.7834, 0], ["C", "4g", 0.3241, 0.3522, 0], ["C", "8h", 0.1864, 0.5146, 0.1873], ["N", "4g", 0.0658, 0.8864, 0], ["N", "8h", 0.1921, 0.0159, 0.1945], ["H", "4g", 0.1938, 0.6643, 0], ["H", "4g", 0.2257, 0.1463, 0], ["H", "4g", 0.364, 0.908, 0], ["H", "4g", 0.4379, 0.3954, 0], ["H", "4g", 0.458, 0.7667, 0]], "relaxed_in": "r²SCAN+rVV10", "starting_structure": "a measured one from the Crystallography Open Database"}, "values": {"band_gap_eV": 3.29, "gap_type": "indirect", "valence_top_at": "zone-boundary point k = (0.5, 0.5, 0.5)", "conduction_bottom_at": "Γ", "least_direct_gap_eV": 3.38, "least_direct_gap_at": "Γ", "band_gap_with_spin_orbit_eV": 3.28}, "ground_state": {"method": "r²SCAN+rVV10", "program": "dft", "energy_above_hull_meV_per_atom": 340, "band_gap_eV": 1.94, "magnetic_order": "none"}, "notes_on_the_results": {"notes": ["The gap with spin–orbit coupling is HSE06's, less the 0.01 eV that the coupling takes from the gap in r²SCAN on this structure.", "The remaining notes are on the crystal's structure and ground state.", "Its volume ends 12% smaller than in the measured structure from which it began. The calculation leaves out thermal and zero-point expansion.", "The crystal's relaxation began in space group P2_12_12 with 72 atoms in the primitive cell, and ended within 0.03 Å of the higher symmetry of space group Pnnm."]}, "run_times": {"this_property": ["HSE06 single point with band energies (72 atoms, 12 k-points, bands at 6 k-points): 50 s on 32 vCPUs (AMD EPYC).", "r²SCAN single point, 2 runs (72 atoms): 12 s (18 k-points) and 26 s (60 k-points) on 16 vCPUs (AMD EPYC).", "r²SCAN single point with band energies, 2 runs (72 atoms, 18 k-points): 19 s (bands at 8 k-points) and 35 s (bands at 37 k-points) on 16 vCPUs (AMD EPYC).", "r²SCAN+SOC single point with band energies (72 atoms, 18 k-points, with a search for the band edges over many further k-points): 63 s on 16 vCPUs (AMD EPYC).", "Together these used 68 vCPU-minutes.", "Of these, the runs added for a study of the band edges with spin–orbit coupling (methods run: r²SCAN, r²SCAN+SOC) used 41 vCPU-minutes.", "A calculation may also rest on runs that weren't added for it."]}}